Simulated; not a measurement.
{"formula": "Ba2TeO5", "space_group": "C2", "property": "Bader charges", "method": {"name": "r²SCAN, with Bader's analysis of the density", "program": "our DFT code", "known_error": "In our tests on over 100 crystals, our DFT code's and VASP's mean charges of an element differed by 0.01 e in the median, and by about 0.3 e at most, in perchlorates, where our DFT code's match a calculation with all the electrons."}, "notes": ["A Bader charge is not an oxidation state: in a salt it's usually smaller, and in an alloy it also counts how the atoms share the space.", "Our own script averages the atoms' charges, and gives any maximum of the density on a bond between two like atoms of a non-metal or metalloid to those atoms.", "The values leave out spin–orbit coupling.", "The remaining notes are on the crystal's structure and ground state.", "The gap in r²SCAN is typically 20 to 30% too narrow, by our tests."], "caution": "The crystal's structure or ground state is in some doubt; see the notes after the results.", "values": {"mean_charges_e": {"Ba": 1.63, "Te": 3.23, "O": -1.3}, "mean_basin_volumes_Å3": {"Ba": 27.0, "Te": 10.6, "O": 18.0}}, "structure": {"cell": {"a": 11.067, "b": 5.206, "c": 6.698, "beta": 122.28}, "sites": [["Ba", "4c", 0.2209, 0, 0.7391], ["Te", "2a", 0, 0.9785, 0], ["O", "2a", 0, 0.6226, 0], ["O", "4c", 0.0337, 0.1015, 0.2889], ["O", "4c", 0.202, 0.0001, 0.1255]], "relaxed_in": "r²SCAN", "starting_structure": "a calculated one from the Alexandria database"}, "ground_state": {"method": "r²SCAN", "program": "our DFT code", "energy_above_hull_meV_per_atom": 101, "magnetic_order": "none"}, "notes_on_the_results": {"notes": ["The basins leave out 5% of the cell, where the density is under 0.001 electrons per bohr³.", "The remaining notes are on the crystal's structure and ground state.", "Another structure of this formula, one from OQMD in space group C2/c, lies 63 meV per atom below the crystal."]}, "run_times": {"this_property": ["Our DFT code, r²SCAN single point with Bader charges (8 atoms, 240 k-points): 25 s on 4 vCPUs (AMD EPYC)."]}}